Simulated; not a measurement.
{"formula": "BaZnInSn2", "space_group": "I-4m2", "property": "plasma frequency and Fermi velocity", "method": {"name": "r²SCAN", "program": "The DFT code and BoltzTraP2 26.3.1", "known_error": "In our tests on 28 metals, its plasma frequencies missed the measured ones by 13% in the median and were mostly too high, most of all in the magnets Fe and FeSn, at 1.7 and 2.6 times the measured."}, "notes": ["BoltzTraP2 interpolated the bands from 330 irreducible k-points. The sums over the Fermi surface are at 300 K, without spin–orbit coupling. The plasma frequency is Drude's, unscreened. All electrons are taken to have one mean free path λ, which isn't calculated. Correlations that make electrons heavier are left out.", "The remaining notes are on the crystal's structure and ground state.", "r²SCAN puts grey tin, the reference for Sn, about 0.1 eV per atom too far below white tin, the metal (against the real difference in Mehl et al., arXiv:2010.07168). So a metal's formation energy can be about 0.1 eV too high for each Sn atom, as our fit to measured intermetallics also finds, with a wide scatter. That changes its energy above the hull only where elemental Sn is a competing phase."], "values": {"plasma_frequency_eV": 4.12, "rms_fermi_velocity_1e5_m_per_s": 8.98, "resistivity_times_mean_free_path_1e-16_ohm_m2": 28.1, "lowest_plasma_frequency_eV": 1.93, "highest_plasma_frequency_eV": 4.86, "resistivity_times_mean_free_path_along_best_axis_1e-16_ohm_m2": 21.1, "resistivity_times_mean_free_path_along_worst_axis_1e-16_ohm_m2": 84.1}, "structure": {"cell": {"a": 5.125, "c": 11.092}, "sites": [["Ba", "2a", 0, 0, 0], ["Zn", "2c", 0, 0.5, 0.25], ["In", "2d", 0, 0.5, 0.75], ["Sn", "4e", 0, 0, 0.3704]], "relaxed_in": "r²SCAN", "starting_structure": "a calculated one from the Alexandria database"}, "ground_state": {"method": "r²SCAN", "program": "dft", "energy_above_hull_meV_per_atom": 68, "magnetic_order": "none"}, "notes_on_the_results": {"notes": ["The plasma frequency is 4.86 eV in the ab plane and 1.93 along c, with a root mean square of 4.12. On their own k-mesh, these sums have 0.23 states per eV and atom at the Fermi level.", "The resistivity times λ is 21.1 × 10⁻¹⁶ Ω m² in the ab plane and 84.1 along c, with a harmonic mean of 28.1."]}, "run_times": {"this_property": ["r²SCAN single point with band energies, 2 runs (5 atoms, 400 k-points): 29 s (bands at 66 k-points) and 46 s (bands at 153 k-points) on 4 vCPUs (Intel Xeon).", "r²SCAN single point with band energies, 3 runs (5 atoms, 400 k-points): from 12 s (bands at 330 k-points) to 23 s (bands at 320 k-points) on 16 vCPUs (Intel Xeon), summing to 58 s.", "BoltzTraP2, band interpolation and Boltzmann transport, 3 runs (5 atoms, 4 bands): from 6 s (66 irreducible k-points) to 8 s (153 irreducible k-points) on 4 vCPUs (AMD EPYC), summing to 20 s.", "Together these used 22 vCPU-minutes."]}}